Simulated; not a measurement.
{"formula": "Ga2BiAs", "space_group": "I-42d", "property": "electron–phonon coupling and superconductivity", "method": {"name": "An attempt at harmonic phonons and their coupling to the electrons by linear response in r²SCAN, without spin–orbit coupling", "program": "dft", "known_error": "In our tests on 39 superconductors it gave 0.3 to 5.5 times the measured transition temperature, and typically 1.3 times, on 20 its λ was typically 1.5 times the value inferred from experiment, and a few metals that hardly superconduct, or don't, got transitions of up to 12 K."}, "notes": ["The run wasn't on the structure given, but on the one to which it relaxes again in r²SCAN without dispersion forces."], "caution": "The crystal's structure or ground state is in some doubt; see the notes after the results.", "structure": {"cell": {"a": 5.99, "c": 11.867}, "sites": [["Ga", "8d", 0.2852, 0.25, 0.125], ["Bi", "4a", 0, 0, 0], ["As", "4b", 0, 0, 0.5]], "relaxed_in": "r²SCAN+rVV10", "starting_structure": "a calculated one from the Alexandria database"}, "values": {"electron_phonon_coupling_lambda": null, "superconducting_temperature_K": null}, "ground_state": {"method": "r²SCAN+rVV10", "program": "dft", "energy_above_hull_meV_per_atom": 33, "magnetic_order": "none"}, "notes_on_the_results": {"notes": ["No value is given. On its mesh of k-points, and without spin–orbit coupling, r²SCAN gives it a gap of about 0.1 eV, so the linear response wasn't started. The crystal may be a semiconductor, or a semimetal whose small pockets that mesh misses.", "The remaining notes are on the crystal's structure and ground state.", "The ground state's bands, in r²SCAN+rVV10, touch or overlap only slightly, and that functional can close a real gap."]}, "run_times": {"this_property": ["r²SCAN single point, 2 runs (8 atoms): 8 s (75 k-points) and 12 s (200 k-points) on 4 vCPUs (AMD EPYC).", "r²SCAN relaxation (8 atoms, 5×5×5 k-mesh, 5 steps): 14 s on 4 vCPUs (AMD EPYC).", "Together these used 2.3 vCPU-minutes."]}}